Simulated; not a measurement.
{"material": "amorphous SiO₂/largely crystalline HfO₂ with an oxide layer of 75% Pb and 25% Sm", "family": "dipole layers between amorphous silica and largely crystalline hafnia", "design": {"dopant": "Pb", "codopant": "Sm", "share": 25}, "added_cations_1e14_per_cm2": {"Pb": 5.44, "Sm": 1.81}, "method": "Learned potentials made this structure. NEP89 quenched the two films, and PET-MAD relaxed them, and then, with every mass set to 25 u, melted the middle of the stack at 5000 K, held it at 3200 K for 4.5 ps, cooled it to 1400 K in 9 ps and then to 100 K, and relaxed it. r²SCAN in our DFT code at 500 eV (PAW, Γ point, dipole correction) then relaxed it for up to 12 steps, towards 0.12 eV/Å. Atoms tagged 0 stayed where the potentials put them, and those tagged 2 moved as one body. The undoped stacks' and crystalline oxides' values were calculated beforehand in our DFT code, with the same PAW files. A threshold shift is the vacuum step of a blank, which is the same stack with a layer of HfO₂, less this stack's. The learned potential is poor for open 4f shells, so it melted Y in place of Sm, and only the DFT relaxation tells the two apart. There Sm is trivalent, with its 4f electrons held in the core, so their levels are left out of the gap.", "check_against_measurements": "This method missed its check: for six elements, differences between mean shifts were 0.32 V off, where 0.25 was allowed and predicting no change gives 0.44. That supports a large change's direction, and not its size. The other quantities are unchecked. No measured shift was compared for Pb. No measured shift was compared for Sm.", "limits": "There is no silicon channel, gate metal or fixed charge, and the layer was put at the interface by hand. The potentials have no explicit long-range electrostatics. PET-MAD's energies favour large dipoles more than r²SCAN's do, so it probably exaggerates differences between layers. The slab's free faces can set its gap. The melt's height is fixed by an assumed volume for each oxide, which the added thickness mostly repeats.", "note": "This is one small glass. Its step scatters from glass to glass by 0.6 to 1.2 V, depending on the layer, so only the mean of many is a prediction. A state's shares are as our DFT code divides it among the atoms, and another division would give other shares.", "caution": "Some of these results are doubtful; see the notes after them.", "zero_of_the_shifts": "The blank only adds HfO₂ to HfO₂, which should shift nothing, yet its vacuum step lies 0.26 ± 0.05 V from that of the stack with no layer, for an unknown cause. So the zero of these shifts is unsure by about that much, and those from the blank were mostly more negative than the measured ones.", "threshold_shift_of_all_cells_V": {"mean": -0.701, "standard_error": 0.072, "cells": 126, "mean_from_the_stack_with_no_layer": -0.436}, "r2SCAN": {"vacuum_step_hafnia_less_silica_eV": -1.498, "slab_gap_eV": 3.081, "highest_filled_state_shares": {"Si": 0.01, "O": 0.77, "Hf": 0.03, "Pb": 0.19, "Sm": 0.0}, "lowest_empty_state_shares": {"Si": 0.01, "O": 0.32, "Hf": 0.03, "Pb": 0.63, "Sm": 0.01}, "threshold_shift_V": -0.584, "largest_force_left_eV_per_angstrom": 0.391, "dopants": {"Pb": {"effective_coordination_number": 3.27, "oxygen_bond_angstrom": 2.327, "share_of_its_oxygens_on_Si": 0.56, "share_of_its_oxygens_on_Hf": 0.44}, "Sm": {"effective_coordination_number": 5.35, "oxygen_bond_angstrom": 2.355, "share_of_its_oxygens_on_Si": 0.45, "share_of_its_oxygens_on_Hf": 0.55}}, "Si_O_Si_bridges": 43, "oxygens_on_one_Si": 10, "O_O_bonds": 0}, "structure_from_the_learned_potentials": {"cell_angstrom": [10.5, 10.5, 30.0], "elements": "Si Si Si O O Si O Si O O O O O Si O Si O Si O O O Si O O Si O O O O O Si Si Si O Si Si O Si O O O O Si O Si O O O O O Si Si O O O Si Si O O O Si O O Si O O O O O O O O Hf O O O Hf O O O O O O O O O O O Hf Hf O O O O Hf O Hf Hf Hf Hf Hf O O O O Hf O Hf O Hf Hf O O O O Hf O O Hf O Hf Hf Hf O O Hf Hf O Hf Hf O O O O Hf O O O O O O O O O O Pb Pb O O O Sm O Pb O O Pb Pb O O Pb Sm", "tags": "10000010011110101010001000001111110011000001101000111111111011110110100012221221221222211111122111212121121212221121112221122111221221211122122111111111111111111", "positions_angstrom": [[3.27, 4.875, 11.431], [4.351, 6.326, 9.037], [2.448, 8.462, 8.188], [2.838, 4.144, 6.348], [7.627, 9.33, 5.49], [5.653, 1.527, 7.937], [5.194, 0.707, 9.239], [7.677, 0.293, 6.185], [6.146, 0.677, 6.618], [0.689, 6.732, 13.956], [8.999, 6.245, 12.556], [3.975, 6.111, 10.597], [3.026, 5.491, 12.896], [7.079, 5.138, 6.29], [7.639, 8.542, 14.374], [1.261, 4.443, 6.598], [1.956, 4.44, 10.594], [0.442, 7.311, 6.539], [4.095, 9.583, 11.091], [1.574, 8.473, 6.805], [0.241, 3.421, 5.797], [9.214, 2.897, 6.113], [10.328, 4.17, 13.405], [8.537, 1.519, 5.454], [8.112, 7.9, 6.12], [5.745, 7.101, 8.879], [7.882, 7.853, 7.741], [10.353, 6.924, 7.99], [9.856, 3.753, 10.243], [9.79, 0.024, 12.309], [0.019, 7.605, 9.483], [8.952, 10.04, 10.984], [7.605, 6.159, 11.704], [0.25, 6.237, 10.305], [7.291, 6.694, 8.73], [4.309, 4.074, 7.027], [5.567, 9.589, 13.294], [6.912, 8.729, 12.96], [3.362, 9.729, 8.536], [4.557, 2.524, 7.339], [8.149, 4.062, 5.729], [8.451, 0.153, 7.602], [8.473, 1.536, 8.471], [9.6, 8.776, 10.166], [3.849, 0.062, 9.818], [7.405, 5.312, 7.882], [1.441, 8.404, 9.45], [3.285, 7.091, 8.102], [7.002, 2.208, 8.541], [9.685, 7.836, 5.686], [4.14, 9.987, 12.691], [9.916, 5.736, 13.787], [7.991, 6.605, 10.158], [4.012, 3.418, 11.581], [7.038, 4.678, 11.731], [9.583, 0.278, 13.945], [0.891, 2.938, 13.731], [8.832, 0.879, 9.981], [10.423, 1.704, 14.203], [4.376, 4.826, 8.461], [3.088, 2.085, 11.74], [6.58, 7.259, 12.323], [1.638, 2.422, 12.382], [0.566, 4.672, 9.793], [0.984, 4.418, 8.218], [2.883, 1.264, 10.346], [2.98, 9.267, 13.533], [9.368, 2.627, 7.711], [8.132, 0.66, 14.563], [7.318, 6.586, 5.556], [1.026, 5.926, 5.96], [5.529, 4.662, 6.101], [1.591, 9.892, 20.379], [3.83, 6.42, 22.724], [6.318, 1.174, 24.483], [3.83, 9.92, 22.725], [6.207, 2.95, 20.431], [6.36, 6.421, 22.526], [1.113, 6.416, 22.547], [7.59, 4.423, 20.355], [6.317, 4.672, 24.48], [3.518, 1.166, 24.543], [5.108, 1.149, 20.882], [8.757, 8.168, 24.546], [1.072, 4.667, 24.503], [6.317, 8.177, 24.476], [9.087, 2.913, 22.731], [0.212, 9.882, 18.849], [6.402, 10.073, 20.358], [3.672, 8.176, 17.676], [5.633, 8.2, 20.739], [3.916, 1.112, 12.766], [5.575, 6.077, 18.582], [6.359, 9.927, 22.522], [2.369, 6.417, 24.126], [10.495, 4.732, 20.915], [1.507, 6.491, 20.373], [9.188, 4.869, 19.219], [10.205, 1.165, 23.026], [9.246, 0.947, 19.213], [7.61, 9.918, 24.111], [3.622, 4.937, 16.749], [1.114, 9.918, 22.545], [1.889, 3.262, 14.912], [5.076, 4.726, 20.886], [2.369, 2.916, 24.126], [4.938, 2.984, 18.831], [10.202, 4.665, 23.029], [8.154, 6.733, 19.581], [7.61, 6.418, 24.113], [2.369, 9.918, 24.127], [9.086, 9.916, 22.729], [10.455, 8.101, 20.867], [0.018, 1.089, 20.916], [6.362, 2.916, 22.523], [1.128, 2.917, 20.435], [2.434, 8.177, 20.865], [2.351, 4.448, 19.911], [7.61, 2.914, 24.112], [3.517, 8.167, 24.542], [4.948, 4.67, 23.007], [3.966, 4.868, 18.621], [6.374, 6.31, 20.378], [1.114, 2.912, 22.544], [3.833, 2.919, 22.727], [9.467, 8.176, 19.077], [4.082, 1.053, 18.615], [10.124, 2.899, 19.018], [4.947, 8.171, 23.005], [4.95, 1.17, 23.006], [2.964, 6.682, 18.848], [1.073, 8.169, 24.503], [8.756, 4.664, 24.544], [8.741, 8.205, 17.104], [10.203, 8.168, 23.028], [3.755, 1.174, 16.754], [3.143, 9.693, 18.866], [8.232, 9.623, 19.717], [1.074, 1.169, 24.503], [8.76, 1.164, 24.545], [0.133, 6.44, 18.762], [9.087, 6.417, 22.734], [3.516, 4.669, 24.541], [8.485, 0.938, 17.36], [8.264, 4.544, 17.529], [1.996, 7.537, 12.339], [3.923, 4.035, 14.807], [7.616, 1.518, 20.221], [10.357, 9.634, 14.778], [5.382, 8.458, 16.72], [7.205, 9.693, 16.243], [2.395, 1.401, 19.917], [8.474, 3.023, 11.734], [2.14, 8.42, 16.456], [5.786, 10.493, 18.535], [8.645, 2.664, 16.006], [7.185, 6.257, 16.424], [7.57, 9.55, 11.67], [9.254, 5.902, 15.243], [2.24, 0.12, 15.433], [0.088, 7.786, 15.814]]}, "structure_after_r2SCAN": {"cell_angstrom": [10.5, 10.5, 30.0], "elements": "Si Si Si O O Si O Si O O O O O Si O Si O Si O O O Si O O Si O O O O O Si Si Si O Si Si O Si O O O O Si O Si O O O O O Si Si O O O Si Si O O O Si O O Si O O O O O O O O Hf O O O Hf O O O O O O O O O O O Hf Hf O O O O Hf O Hf Hf Hf Hf Hf O O O O Hf O Hf O Hf Hf O O O O Hf O O Hf O Hf Hf Hf O O Hf Hf O Hf Hf O O O O Hf O O O O O O O O O O Pb Pb O O O Sm O Pb O O Pb Pb O O Pb Sm", "tags": "10000010011110101010001000001111110011000001101000111111111011110110100012221221221222211111122111212121121212221121112221122111221221211122122111111111111111111", "positions_angstrom": [[3.287, 4.855, 11.396], [4.351, 6.326, 9.037], [2.448, 8.462, 8.188], [2.838, 4.144, 6.348], [7.627, 9.33, 5.49], [5.653, 1.527, 7.937], [5.225, 0.686, 9.228], [7.677, 0.293, 6.185], [6.146, 0.677, 6.618], [0.694, 6.952, 13.745], [8.96, 6.299, 12.545], [3.98, 6.12, 10.588], [2.976, 5.477, 12.831], [7.079, 5.138, 6.29], [7.745, 8.503, 14.295], [1.261, 4.443, 6.598], [1.989, 4.391, 10.546], [0.442, 7.311, 6.539], [4.188, 9.578, 11.075], [1.574, 8.473, 6.805], [0.241, 3.421, 5.797], [9.214, 2.897, 6.113], [10.483, 4.309, 13.221], [8.537, 1.519, 5.454], [8.112, 7.9, 6.12], [5.745, 7.101, 8.879], [7.882, 7.853, 7.741], [10.353, 6.924, 7.99], [9.858, 3.756, 10.23], [9.972, 0.032, 12.197], [0.037, 7.586, 9.481], [9.05, 10.057, 10.94], [7.592, 6.168, 11.685], [0.293, 6.229, 10.315], [7.291, 6.694, 8.73], [4.309, 4.074, 7.027], [5.678, 9.638, 13.28], [6.988, 8.754, 12.892], [3.362, 9.729, 8.536], [4.557, 2.524, 7.339], [8.149, 4.062, 5.729], [8.451, 0.153, 7.602], [8.473, 1.536, 8.471], [9.62, 8.772, 10.112], [3.881, 0.049, 9.812], [7.405, 5.312, 7.882], [1.456, 8.389, 9.452], [3.285, 7.091, 8.102], [7.002, 2.208, 8.541], [9.685, 7.836, 5.686], [4.261, 10.037, 12.658], [10.019, 5.832, 13.671], [8.006, 6.595, 10.146], [4.115, 3.447, 11.473], [7.03, 4.689, 11.735], [9.726, 0.4, 13.804], [0.981, 3.07, 13.69], [8.863, 0.897, 9.962], [10.437, 1.869, 14.05], [4.376, 4.826, 8.461], [3.223, 2.113, 11.71], [6.566, 7.295, 12.271], [1.838, 2.467, 12.446], [0.582, 4.658, 9.793], [0.984, 4.418, 8.218], [2.93, 1.254, 10.352], [3.068, 9.376, 13.489], [9.368, 2.627, 7.711], [8.204, 0.671, 14.218], [7.318, 6.586, 5.556], [1.026, 5.926, 5.96], [5.529, 4.662, 6.101], [1.734, 10.388, 20.024], [3.996, 6.909, 22.398], [6.484, 1.663, 24.157], [3.996, 10.409, 22.399], [6.422, 3.432, 20.118], [6.526, 6.91, 22.2], [1.279, 6.905, 22.221], [7.742, 4.947, 20.127], [6.483, 5.161, 24.154], [3.684, 1.655, 24.217], [5.274, 1.635, 20.549], [8.923, 8.657, 24.22], [1.238, 5.156, 24.177], [6.483, 8.666, 24.15], [9.253, 3.402, 22.405], [0.346, 10.346, 18.504], [6.549, 10.57, 20.023], [3.958, 8.531, 17.582], [5.767, 8.709, 20.437], [4.118, 1.162, 12.691], [5.521, 6.757, 18.333], [6.525, 10.416, 22.196], [2.535, 6.906, 23.8], [10.612, 5.227, 20.585], [1.591, 6.959, 20.052], [9.292, 5.326, 18.905], [10.371, 1.654, 22.7], [9.424, 1.449, 18.836], [7.776, 10.407, 23.785], [3.703, 5.076, 16.644], [1.28, 10.407, 22.219], [1.838, 3.403, 14.97], [5.228, 5.206, 20.547], [2.535, 3.405, 23.8], [5.154, 3.447, 18.553], [10.368, 5.154, 22.703], [8.27, 7.204, 19.277], [7.776, 6.907, 23.787], [2.535, 10.406, 23.801], [9.252, 10.405, 22.403], [10.562, 8.55, 20.543], [0.174, 1.556, 20.586], [6.528, 3.405, 22.197], [1.257, 3.391, 20.126], [2.542, 8.662, 20.495], [2.502, 4.912, 19.745], [7.776, 3.404, 23.786], [3.683, 8.656, 24.216], [5.114, 5.159, 22.681], [4.09, 5.299, 18.481], [6.499, 6.816, 20.066], [1.28, 3.401, 22.218], [3.999, 3.408, 22.401], [9.566, 8.641, 18.774], [4.227, 1.563, 18.312], [10.286, 3.384, 18.722], [5.113, 8.66, 22.679], [5.116, 1.659, 22.68], [2.992, 7.066, 18.558], [1.239, 8.658, 24.177], [8.922, 5.154, 24.218], [8.827, 8.525, 16.838], [10.369, 8.657, 22.702], [3.862, 1.862, 16.478], [3.305, 10.189, 18.536], [8.339, 10.122, 19.289], [1.24, 1.658, 24.177], [8.926, 1.653, 24.219], [0.233, 6.898, 18.364], [9.253, 6.906, 22.408], [3.682, 5.158, 24.215], [8.67, 1.493, 17.012], [8.222, 4.731, 17.403], [2.196, 7.555, 12.199], [3.994, 3.742, 14.991], [7.782, 1.983, 19.867], [10.551, 9.835, 14.73], [5.584, 8.724, 16.425], [7.369, 10.163, 16.065], [2.54, 1.9, 19.573], [8.494, 3.047, 11.746], [2.434, 8.64, 16.332], [5.892, 10.903, 18.181], [8.49, 3.357, 15.746], [7.068, 6.869, 15.922], [7.681, 9.562, 11.644], [9.467, 5.84, 15.198], [2.286, 0.206, 15.264], [0.317, 7.822, 15.785]]}, "notes_on_the_results": {"known_limit": "Where our DFT code holds a lanthanide's 4f shell in the core, it uses pslibrary's PAW files with an added f projector. That projector was set by agreement with VASP, so a repeat in VASP isn't wholly independent. "}, "run_times": ["melt and quench of 2 cells with the learned potential PET-MAD, 64 runs (161 atoms): 2,015 to 6,331 s each on 4 vCPUs (AMD EPYC, Intel Xeon).", "r²SCAN relaxation in our DFT code, 127 runs (161 atoms): 126 to 974 s each on 16 vCPUs (AMD EPYC, Intel Xeon).", "HSE06 single point in our DFT code, 4 runs (161 atoms): 677 to 1,255 s each on 16 vCPUs (AMD EPYC, Intel Xeon)."]}